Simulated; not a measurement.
{"formula": "CuRhTe4", "space_group": "P2/m", "property": "orbital make-up of the electronic states", "method": {"name": "r²SCAN+rVV10, with Löwdin's projections of the states", "program": "our DFT code", "known_error": "In our tests on 61 crystals, our DFT code and VASP agreed within 0.05 eV on a centre and 1 point on a share nine times in ten, but another choice of orbitals often changes a share by 10 to 60% of itself, and typically moves a centre by 0.1 eV, or by 0.3 for an early metal's d and 0.7 for a metal's p."}, "notes": ["Our DFT code projects the states on free atoms' orbitals, made orthogonal by Löwdin's method, and our own script averages over energy, so counts and shares are approximate.", "A shell's centre is the mean energy of the middle 80% of its filled states, over all its element's atoms, and its marks are the means around their 10% and 90% points. Its count includes its share of the bonds, so a formally empty shell has one too.", "Energies are from the Fermi level, and states are counted down to −12 eV, or −17 for Te 5s and Te 5p. A shell may have gaps between its marks, so its centre is a mean and needn't be a level. Weight in a distant band can pull a mark far out, and the centre too.", "Densities of states are of both spins, and are converged to about 5%, except beside narrow peaks and in dips. Those at the Fermi level are averaged over about 0.1 eV, so beside a steep edge they take in its tail.", "The rest of the states lies in shells that aren't named, such as most elements' outer s, or in no orbital, as between the atoms. Most metals' empty p shells aren't projected on, so their neighbours' counts and shares take in part of that weight.", "These states are calculated without spin–orbit coupling, which would split Te 5p."], "structure": {"cell": {"a": 5.322, "b": 3.961, "c": 7.075, "beta": 89.01}, "sites": [["Cu", "1a", 0, 0, 0], ["Rh", "1f", 0, 0.5, 0.5], ["Te", "2m", 0.284, 0, 0.6274], ["Te", "2n", 0.2204, 0.5, 0.1622]], "relaxed_in": "r²SCAN+rVV10", "starting_structure": "a calculated one from the Alexandria database"}, "values": {"filled_shells": {"Cu 3d": {"electrons_per_atom": 9.7, "centre_eV": -3.51, "lower_mark_eV": -4.6, "upper_mark_eV": -2.5}, "Rh 4d": {"electrons_per_atom": 8.3, "centre_eV": -3.04, "lower_mark_eV": -5.0, "upper_mark_eV": -1.4}, "Te 5s": {"electrons_per_atom": 1.9, "centre_eV": -11.77, "lower_mark_eV": -13.1, "upper_mark_eV": -7.3}, "Te 5p": {"electrons_per_atom": 4.2, "centre_eV": -3.5, "lower_mark_eV": -5.9, "upper_mark_eV": -1.0}}, "states_at_the_fermi_level_per_eV_per_atom": 0.33, "mean_states_per_eV_per_atom_in_ranges_from_the_fermi_level": {"−1.5 to 0 eV": 0.5, "−0.3 to 0 eV": 0.27, "0 to 0.3 eV": 0.41, "0 to 1.5 eV": 0.48}, "shares_at_the_fermi_level_percent": {"Te 5p": 70, "Rh 4d": 15, "Cu 3d": 7, "Te 5s": 4, "the rest": 5}, "states_at_the_fermi_level_per_eV_per_atom_of_its_element": {"Cu 3d": 0.14, "Rh 4d": 0.29, "Te 5s": 0.018, "Te 5p": 0.35}}, "ground_state": {"method": "r²SCAN+rVV10", "program": "our DFT code", "energy_above_hull_meV_per_atom": 9, "magnetic_order": "none"}, "notes_on_the_results": {"notes": ["Within 1.5 eV of the Fermi level the density of states, per eV and atom and averaged over about 0.1 eV, is highest (0.95) at −1.45 eV. Within 1.5 eV of the Fermi level it is lowest (0.22) at −0.40 eV."]}, "run_times": {"this_property": ["Our DFT code, r²SCAN+rVV10 single point with density of states (6 atoms, 315 k-points, 2,210-point k-mesh for the density of states): 30 s on 16 vCPUs (Intel Xeon)."]}}